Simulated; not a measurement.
{"formula": "Na2(OH)F", "space_group": "P2_1/m", "property": "Bader charges", "method": {"name": "r²SCAN+rVV10, with Bader's analysis of the density", "program": "our DFT code", "known_error": "In our tests on over 100 crystals, our DFT code's and VASP's mean charges of an element differed by 0.01 e in the median, and by about 0.3 e at most, in perchlorates, where our DFT code's match a calculation with all the electrons."}, "notes": ["A Bader charge is not an oxidation state: in a salt it's usually smaller, and in an alloy it also counts how the atoms share the space.", "Our own script averages the atoms' charges, and gives any maximum of the density on a bond between two like atoms of a non-metal or metalloid to those atoms.", "The remaining notes are on the crystal's structure and ground state.", "The gap in r²SCAN+rVV10 is typically 20 to 30% too narrow, by our tests."], "values": {"mean_charges_e": {"Na": 0.88, "O": -1.36, "H": 0.5, "F": -0.89}, "mean_basin_volumes_Å3": {"Na": 8.1, "O": 17.8, "H": 2.8, "F": 17.4}}, "structure": {"cell": {"a": 5.568, "b": 3.328, "c": 6.553, "beta": 116.85}, "sites": [["Na", "2e", 0.1997, 0.25, 0.4544], ["Na", "2e", 0.2287, 0.25, 0.9601], ["O", "2e", 0.7417, 0.25, 0.2708], ["H", "2e", 0.5783, 0.25, 0.2862], ["F", "2e", 0.7611, 0.25, 0.7709]], "relaxed_in": "r²SCAN+rVV10", "starting_structure": "a calculated one from the Alexandria database"}, "ground_state": {"method": "r²SCAN+rVV10", "program": "our DFT code", "energy_above_hull_meV_per_atom": 50, "magnetic_order": "none"}, "run_times": {"this_property": ["Our DFT code, r²SCAN+rVV10 single point with Bader charges (10 atoms, 360 k-points): 22 s on 4 vCPUs (Intel Xeon)."]}}